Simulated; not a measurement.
{"formula": "Ba12SrAg5", "space_group": "Immm", "property": "Bader charges", "method": {"name": "r²SCAN, with Bader's analysis of the density", "program": "our DFT code", "known_error": "In our tests on over 100 crystals, our DFT code's and VASP's mean charges of an element differed by 0.01 e in the median, and by about 0.3 e at most, in perchlorates, where our DFT code's match a calculation with all the electrons."}, "notes": ["Sites are numbered by element in the order of the structure's list, and are given only where an element's atoms differ by 0.05 e or more.", "A Bader charge is not an oxidation state: in a salt it's usually smaller, and in an alloy it also counts how the atoms share the space.", "Our own script averages the atoms' charges, and gives any maximum of the density on a bond between two like atoms of a non-metal or metalloid to those atoms.", "The remaining notes are on the crystal's structure and ground state.", "r²SCAN can give a metal moments that are too large, or that the real one lacks, and can choose the wrong order."], "caution": "Some of these results are doubtful; see the notes after them.", "values": {"mean_charges_e": null}, "structure": {"cell": {"a": 11.574, "b": 12.057, "c": 12.592}, "sites": [["Ba", "8l", 0, 0.1867, 0.2996], ["Ba", "8m", 0.3141, 0, 0.1783], ["Ba", "8n", 0.2019, 0.3231, 0], ["Sr", "2a", 0, 0, 0], ["Ag", "2c", 0.5, 0.5, 0], ["Ag", "4h", 0, 0.3781, 0.5], ["Ag", "4j", 0.5, 0, 0.3858]], "relaxed_in": "r²SCAN", "starting_structure": "a calculated one from the Alexandria database"}, "ground_state": {"method": "r²SCAN", "program": "our DFT code", "energy_above_hull_meV_per_atom": 26, "magnetic_order": "ferromagnetic", "kind_of_order_is_decided_in_this_method": false}, "notes_on_the_results": {"notes": ["A run for this analysis departs from the ground state's: a moment differs by 1.18 μB. So one of the two isn't converged, or they are in different states. For that reason its figures, which follow, don't count as the crystal's values.", "Bader charges, in e, as each element's mean: Ba +0.69, Sr −1.00 and Ag −1.45.", "Where an element's atoms differ, their charges by site are: Ba1 +0.57, Ba2 +0.68, Ba3 +0.81, Ag1 −1.82, Ag2 −1.35 and Ag3 −1.37.", "The atoms' regions have mean volumes, in Å³, of: Ba 46.5, Sr 82.6 and Ag 47.5."]}, "run_times": {"this_property": ["Our DFT code, r²SCAN single point with Bader charges, 2 runs (18 atoms, 96 k-points, spin-polarised): 2.3 to 4.7 min each on 16 vCPUs (AMD EPYC)."]}}